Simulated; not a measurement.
{"fragment": "SiH", "formula": "SiH", "covered_by": "C*, 12 in the cell, or 8.9 a nm²", "face": "Mo₃Si(110)", "about": "Part of a network of reactions for the thermal atomic layer deposition of Mo3Si on itself. The slab was cut from the crystal at rev-vdW-DF2's lattice (a = 4.891 Å), and is 6.7 Å thick, with its lowest 44% of atoms held and Si outermost. In rev-vdW-DF2 it had the lowest surface energy of 15 endings of 5 low-index faces that aren't polar, each in its smallest cell, at chemical potentials midway between those of the film's equilibria with its two neighbouring solids. In rev-vdW-DF2's tests of this slab with Cl, CO and an adatom, a finer k-mesh than the energies' moved an energy of adsorption by up to 0.008 eV (0.5%), a wider cell (where the site was the same) by 0.005 eV (0.3%), and more held layers by 0.05 eV (3.1%), where the percentages are of those energies' mean size.", "method": "Plane-wave PAW DFT in our DFT code. rev-vdW-DF2 made the structures and vibrations, from starts that learned potentials proposed, and r²SCAN+rVV10, optB88-vdW and RPBE are single points on those structures. optB88-vdW is close kin to rev-vdW-DF2, so their agreement shows little. RPBE has no dispersion, so it binds large fragments too weakly, to the slab and to each other. A star marks what is adsorbed. Energies are electronic, with no zero-point energy unless they say so. PET-MAD ran with D3 dispersion. The slab is Mo48Si24, with its lowest 32 atoms held, in a cell of 1.35 nm² by 22.5 Å, with a dipole correction. Its k-mesh is 2×2 shifted for structures and 3×3 shifted for energies, which are extrapolated from a Gaussian smearing of 0.2 eV. Each energy had a search for lower electronic states. rev-vdW-DF2's also tested for a magnet, and the other methods have spin only where it found one. In a bond or a structure the slab's atoms are marked (s) and the layer's (l), and z is from the slab's highest atom under the layer alone. Atoms count as bonded within 1.22 times the sum of their covalent radii plus 0.1 Å, and hollows of different stacking aren't told apart. Wavenumbers are with the slab held still, so by the reduced mass the stretch of a bond to one of its atoms is too low, by up to about half where that atom is much the lighter. The layer is held still too, so the stretch of a heavy atom's bond to one of its light atoms can be several times too low. The layer's copies are spectators, and whatever the equation names is added to them. Every structure has that same count, which stay whole on the slab but are arranged anew, and its energy is taken against the layer alone, as its own search arranged it, which needn't be the lowest way. What is added can squeeze the spectators into the rest of a small cell, which can cost more than on a wide face at this coverage. Only a metal atom that is added, bare or in a complex, may bond to spectators, and not if one of its ligands is their like. Any other bond to one counts as another species, and so as another step. Whether such a layer would form, or last at a process's temperature, isn't tested here.", "the_layer_alone_in_rev-vdW-DF2": {"copies_by_their_bonds": {"C to 2 Mo and 2 Si": 6, "C to 3 Mo and 1 Si": 2, "C to 4 Mo and 1 Si": 2, "C to 5 Mo and 1 Si": 2}, "copies_under_a_slab_atom": 4, "it_rebuilds_the_face": "It moves atoms of the slab by up to about 1.6 Å."}, "known_errors": ["Against 9 binding energies of H, O and small molecules on Ru, Rh and Ir, derived from measurements, the mean absolute error was 0.33 eV (29% of the mean size) in rev-vdW-DF2, 0.49 (43%) in r²SCAN+rVV10, 0.33 (29%) in optB88-vdW and 0.29 (25%) in RPBE. In rev-vdW-DF2, all of them were too strong. RPBE's error is mostly that of NH₃ and two alkanes, which it binds too weakly or not at all. In rev-vdW-DF2, 7 differences between them of over 0.2 eV (0.61 on average) were 25% off, and 100% had the right sign. So rev-vdW-DF2 missed our pass mark (0.2 eV and 25%, with differences under 50% off and 85% right in sign). Trends between faces are barely tested. No measured case had a halogen, a precursor or a large ligand, or was on Mo or a compound.", "That check is of clean faces. Among spectators only two values were checked, water's binding among O on Ru and CO's barrier to burning among O on Rh (with 0.44 of a layer, against the measured 0.5), and the mean absolute error was 0.18 eV (20% of the mean size) in rev-vdW-DF2, 0.33 (37%) in r²SCAN+rVV10, 0.18 (21%) in optB88-vdW and 0.27 (30%) in RPBE. These are too few for a pass.", "A lower arrangement may exist. A fragment that is no step's reactant has seldom had such a start.", "Of 161 random states and tops on covered faces, a search twice as long from another seed found one lower by over 0.1 eV for 29 (18%), by 1.12 eV at most, and only a higher one for 25. It found one for 1 of the 2 that had none.", "In 14 random cases with no spin in the narrower cells, VASP's r²SCAN+rVV10 gave the saddles' heights over their two ends within 0.008 eV of this program's on average (1.0% of their mean size), and 0.04 eV at worst."], "search": "The learned potential PET-MAD relaxed 120 starts, and then 64 changes to the lowest. Some were set aside, as two spectators came within bonding distance (41 starts); it bonded to a spectator (36 starts); it broke up (2 starts); one of the slab's atoms left its site (2 starts). Another learned potential relaxed the lowest again. DFT relaxed 5 of the proposed structures.", "reaction": "SiH4(g) → SiH* + 1.5 H2(g)", "its_energy_eV": {"covered": {"rev-vdW-DF2": 0.01, "r²SCAN+rVV10": 0.11, "optB88-vdW": 0.08, "RPBE": 0.35, "range": "0.34 eV, 247% of their mean size (0.10 eV without RPBE)", "signs": "too near zero to tell"}, "clean": {"rev-vdW-DF2": -0.68, "r²SCAN+rVV10": -0.7, "optB88-vdW": -0.55, "RPBE": -0.39}}, "rise_from_the_clean_face_eV": {"rev-vdW-DF2": 0.69, "r²SCAN+rVV10": 0.82, "optB88-vdW": 0.64, "RPBE": 0.74, "range": "0.18 eV, 25% of their mean size (0.18 eV without RPBE)", "signs": "agree"}, "in_rev-vdW-DF2": {"bonded": "Si to 2 Mo and 1 Si", "bonded_on_the_clean_face": "Si to 2 Mo and 2 Si", "bonds_to_the_slab_Å": {"Si1–Si(s)": [2.36], "Si1–Mo(s)": [2.53, 2.68]}, "own_bonds_Å": {"Si1–H2": 1.51}, "bader_charge_e": 0.02, "bader_charges_e": {"Si1": 0.66, "H2": -0.64}, "work_function_eV": {"the_layer_alone": 4.73, "with_it": 4.77}, "wavenumbers_cm-1": "164 251 305 465 634 2061", "to_the_nearest_spectators_Å": ["Si1–C(l) 3.02", "Si1–C(l) 3.14", "Si1–C(l) 3.38"], "structure_Å": "Si1 0.00 0.00 -0.06; H2 -0.53 0.03 1.35; Mo(s) -0.45 -1.76 -1.82; Mo(s) -1.54 1.35 -1.80; Si(s) 1.86 1.42 -0.37; C(l) 1.72 -1.12 -2.27; C(l) -3.04 0.76 -0.35; C(l) -2.12 -2.56 -0.70"}, "doubts": ["Some of these results are doubtful; see the notes after them."], "notes_on_the_results": {"doubts": ["SiH*, with the layer, moves an atom of the slab by about 2.14 Å, so it doesn't simply lie on the face as that was cut.", "In rev-vdW-DF2 1 of 4 starts of SiH* on the clean face didn't stay as they were. The lowest of those became H* + Si*, 0.14 eV above the given state, which may be short-lived."]}, "run_times": ["a search for a fragment's layers with the learned potential PET-MAD (92 atoms): 2,992 s on 16 vCPUs (AMD EPYC).", "anneals by molecular dynamics, and relaxations with a learned potential, and not DFT (84 atoms): 124 s on one shared H100.", "relaxations with a learned potential, and not DFT, 2 runs (84 to 86 atoms): 1 to 2 s each on one shared H100.", "rev-vdW-DF2 relaxation of a slab in our DFT code, 10 runs (84 to 86 atoms): 95 to 311 s each on 16 vCPUs (AMD EPYC, Intel Xeon).", "rev-vdW-DF2 single point on a slab in our DFT code, with a search for lower electronic states, 4 runs (84 to 86 atoms): 28 to 351 s each on 16 vCPUs (AMD EPYC).", "a search for a fragment's poses with the learned potential PET-MAD (74 atoms): 130 s on 16 vCPUs (AMD EPYC).", "a search for a fragment's poses among spectators with the learned potential PET-MAD (86 atoms): 894 s on 16 vCPUs (Intel Xeon).", "r²SCAN+rVV10 single point on a slab in our DFT code, with a search for lower electronic states, 2 runs (84 to 86 atoms): 156 to 379 s each on 16 vCPUs (AMD EPYC, Intel Xeon).", "optB88-vdW single point on a slab in our DFT code, with a search for lower electronic states, 2 runs (84 to 86 atoms): 67 to 71 s each on 16 vCPUs (AMD EPYC, Intel Xeon).", "RPBE single point on a slab in our DFT code, with a search for lower electronic states, 2 runs (84 to 86 atoms): 45 to 152 s each on 16 vCPUs (AMD EPYC, Intel Xeon).", "rev-vdW-DF2 force constants of an adsorbate by finite differences in our DFT code (86 atoms): 220 s on 16 vCPUs (AMD EPYC)."]}